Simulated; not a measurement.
{"formula": "NaGdCoWO6", "space_group": "P2_1", "property": "Mössbauer parameters", "of": {"nucleus": "155Gd"}, "method": {"name": "r²SCAN", "program": "dft", "known_error": "In our tests its isomer shifts missed 17 measured ones by 0.02 mm/s on average, of a range of 0.7."}, "notes": ["The parameters are for atoms at rest. Velocities are for the γ ray of 86.5 keV. They are calculated without the U, on the structure and in the magnetic order that r²SCAN+U gave. The coupling is eQVzz, for the ground level's tabulated quadrupole moment Q of +1270 mb (Stone, IAEA, INDC(NDS)-0833, 2021).", "The isomer shift is against a source in SmPd₃, from the density at the nucleus by a straight line that is fitted to the measured shifts of 17 sites. Thirteen of those sites are in closely related silicides, and none is in an oxide. In our tests on three metals, Vzz was 0.4 to 1.6 times the measured one.", "Spin–orbit coupling is left out, which can move the gradients at and beside Gd and W. In our tests it moved some heavy elements' by next to nothing, and Bi's in Bi₂Se₃ by over half.", "The gradients are those of the magnetic state, whose order, uneven filling of the orbitals or slight distortion can give a site a gradient or an asymmetry that the structure's symmetry forbids.", "The remaining notes are on the crystal's structure and ground state.", "In our tests on oxides, the gap in r²SCAN with a U missed measured ones by 0.5 eV on average, and was about as often too wide as too narrow.", "r²SCAN+U can choose the wrong magnetic order, or give one to a crystal that really has none."], "caution": "The crystal's structure or ground state is in some doubt; see the notes after the results.", "values": {"sites": {"Gd": {"isomer_shift_mm_per_s": 0.57, "quadrupole_coupling_mm_per_s": -4.95, "Vzz_1e21_V_per_m2": -11.2, "asymmetry": 0.25, "Vzz_axis": "at 58° to its shortest bond (to O)"}}}, "structure": {"cell": {"a": 5.388, "b": 5.543, "c": 7.811, "beta": 90.28}, "sites": [["Na", "2a", 0.2457, 0, 0.0008], ["Gd", "2a", 0.2637, 0.0968, 0.5004], ["Co", "2a", 0.2501, 0.5419, 0.7519], ["W", "2a", 0.2409, 0.5374, 0.2334], ["O", "2a", 0.0479, 0.2195, 0.7802], ["O", "2a", 0.074, 0.2422, 0.2137], ["O", "2a", 0.1504, 0.5061, 0.4938], ["O", "2a", 0.3313, 0.5689, 0.011], ["O", "2a", 0.4412, 0.8125, 0.312], ["O", "2a", 0.4698, 0.8403, 0.6905]], "relaxed_in": "r²SCAN+U (U = 2.3 eV on Co and 3 eV on W)", "starting_structure": "a calculated one from the Open Quantum Materials Database"}, "ground_state": {"method": "r²SCAN+U", "program": "dft", "energy_above_hull_meV_per_atom": 0, "magnetic_order": "antiferromagnetic"}, "notes_on_the_results": {"notes": ["No hyperfine field is given, since in our tests at Eu and Gd its contact part was 3 to 8 times the whole measured field.", "The remaining notes are on the crystal's structure and ground state.", "The electrons with a U may settle in several states, and this is the lowest that a search found in this cell."]}, "run_times": {"this_property": ["r²SCAN single point, 2 runs (40 atoms, spin-polarised): 1.8 min (24 k-points) and 4.4 min (96 k-points) on 16 vCPUs (AMD EPYC).", "r²SCAN single point with electric field gradients (40 atoms, 96 k-points, spin-polarised): 6.0 min on 16 vCPUs (AMD EPYC).", "Together these used 3.3 vCPU-hours."]}}